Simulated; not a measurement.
{"formula": "C16H20CuN4O6", "space_group": "P-1", "property": "magnetic ordering temperature, exchange couplings and magnons", "method": {"name": "r²SCAN+rVV10 fit to collinear orders' energies, with a classical Monte Carlo", "program": "The DFT code and UppASD 6.0.2", "known_error": "Our tests had too few crystals with such spins to give its error."}, "notes": ["These values belong to the calculated collinear order, which may well not be the real one, and another order would have others.", "The couplings are from the energies of collinear orders, with the relaxed crystal held. 12 runs were made, in cells of up to 94 atoms. The k-meshes have 12 points.", "This fit gave KCuF₃ five times its measured temperature, so with spins on Cu its temperatures may be far too high.", "The model leaves out anisotropy, which can hold a collinear order against a small gain.", "The Curie–Weiss temperature is much rougher than an ordering temperature, and can have the wrong sign where couplings compete.", "A coupling's neighbours are the number of such pairs that an atom of its first site has, on average.", "With the same couplings, quantum spins S would have mean-field and Curie–Weiss temperatures (S + 1)/S times as large as these classical ones.", "The remaining notes are on the crystal's structure and ground state.", "r²SCAN binds monovalent Cu in oxides too weakly against divalent Cu and the metal, by about 0.1 eV for each Cu atom in our test against measurement. So it makes Cu₂O unstable against CuO and Cu, though the real one is stable.", "Without a U, the gap in r²SCAN+rVV10 of a compound with moments on an open d shell can be several times too narrow.", "r²SCAN+rVV10 can choose the wrong magnetic order, or give one to a crystal that really has none."], "caution": "Some of these results are doubtful; see the notes after them.", "structure": {"cell": {"a": 4.156, "b": 9.444, "c": 11.215, "alpha": 75.07, "beta": 85.74, "gamma": 79.32}, "sites": [["N", "2i", 0.2695, 0.9249, 0.87], ["N", "2i", 0.4025, 0.087, 0.2915], ["H", "2i", 0.0898, 0.4841, 0.1289], ["H", "2i", 0.1431, 0.2522, 0.4478], ["H", "2i", 0.1964, 0.8251, 0.3697], ["H", "2i", 0.1379, 0.71, 0.899], ["H", "2i", 0.2014, 0.4896, 0.753], ["H", "2i", 0.2431, 0.5739, 0.3382], ["H", "2i", 0.2596, 0.5168, 0.4816], ["H", "2i", 0.3234, 0.4338, 0.9102], ["H", "2i", 0.4547, 0.3062, 0.304], ["H", "2i", 0.4814, 0.8947, 0.2163], ["Cu", "1a", 0, 0, 0], ["C", "2i", 0.0356, 0.2914, 0.8598], ["C", "2i", 0.0821, 0.1415, 0.4697], ["C", "2i", 0.114, 0.902, 0.4267], ["C", "2i", 0.1278, 0.4418, 0.8481], ["C", "2i", 0.1968, 0.0435, 0.3961], ["C", "2i", 0.2816, 0.7887, 0.8454], ["C", "2i", 0.4635, 0.9972, 0.787], ["C", "2i", 0.4829, 0.7796, 0.7453], ["O", "2i", 0.1598, 0.1876, 0.9499], ["O", "2i", 0.1571, 0.7237, 0.2146], ["O", "2i", 0.294, 0.4836, 0.4064]], "relaxed_in": "r²SCAN+rVV10", "starting_structure": "a measured one from the Crystallography Open Database"}, "values": {"curie_temperature_K": null, "mean_field_temperature_K": null, "curie_weiss_temperature_K": -0.46, "model_keeps_the_order": false, "magnon_bandwidth_meV": null, "mean_spins_with_what_they_induce_μB": {"Cu": 1.0}, "chief_couplings": [{"pair": "Cu–Cu", "distance_Å": 4.16, "neighbours": 2, "J_meV": -0.06}, {"pair": "Cu–Cu", "distance_Å": 11.21, "neighbours": 2, "J_meV": 0.0}]}, "ground_state": {"method": "r²SCAN+rVV10", "program": "dft", "energy_above_hull_meV_per_atom": 182, "magnetic_order": "ferromagnetic", "kind_of_order_is_decided_in_this_method": false}, "notes_on_the_results": {"notes": ["They are fitted to E = −Σ J e·e over pairs of unit vectors, so a positive J favours parallel spins. There are 3 couplings, out to 11.2 Å, which take in those of longer bonds. Of the couplings, 1 is too small to tell from none, and taken as none. The fit has no separate term for one bond within that reach. The fit misses the energies by 0.00 meV per spin, where those energies span 0.12 meV per spin. One of the orders lies 0.12 meV per spin below the calculated order.", "All of one atom's couplings add up to: Cu −0.12 meV.", "Cooled in UppASD, the model ends in a spiral or canted state, 0.12 meV per spin below this order. In that state the Cu–Cu pairs at 4.16 Å that are parallel in this order have a mean cosine of −1.00, and the Cu–Cu pairs at 11.21 Å that are parallel in this order have a mean cosine of −1.00.", "In a classical Monte Carlo (UppASD) the cooled state orders at 0.10 K, against 0.46 K in mean field. Since that state isn't the collinear order that was calculated, neither of its temperatures is given as a value. In one direction its order has next to no stiffness, since its layers or chains are hardly coupled or since couplings cancel, and a lone layer or chain of such spins never quite orders. So the Monte Carlo's figure is only an estimate: the temperature at which the order spreads across the finite sample that was simulated, or across one of its layers. Whether and where the real crystal orders would depend on its anisotropy and on quantum fluctuations, which are left out.", "The remaining notes are on the crystal's structure and ground state.", "Its volume ends 7% smaller and its cell's a ends 12% shorter than in the measured structure from which it began. The calculation leaves out thermal and zero-point expansion.", "The magnetic order is undecided, since the lowest states are too close to rank with confidence."]}, "run_times": {"this_property": ["r²SCAN+rVV10 single point, 12 runs (94 atoms, 12 k-points, spin-polarised): 17 to 23 s each on 16 vCPUs (AMD EPYC), summing to 4.0 min.", "UppASD, classical Heisenberg Monte Carlo temperature scan with the model's ground state (1 spin and 2 couplings per cell, supercells of some thousands of spins): 39 s on 16 vCPUs (AMD EPYC).", "Together these used 75 vCPU-minutes."]}}